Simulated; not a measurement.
{"formula": "Li2CdSnS4", "space_group": "Pmn2_1", "property": "point defect", "of": {"defect": "Li on Sn's site"}, "method": {"name": "HSE06 supercell at one k-point, with the atoms held where r²SCAN left them after a search in PBEsol, and corrected for its size", "program": "VASP 6.6.1, with our DFT code for the band gap and the permittivities, and pydefect 0.10.1 for the correction", "known_error": "This sort of defect wasn't checked systematically, but donors' levels deeper than 0.1 eV were 0.3 eV from measured ones on average, and anion vacancies' 0.5 eV; it binds localised holes less deeply than our study in r²SCAN, by up to 2 eV in the widest gaps."}, "notes": ["Charges from +3 to −3 were calculated, in a supercell of 48 atoms whose images lie 9.6 Å apart. There, at one mean-value k-point, away from Γ, VASP relaxed 28 defect structures with PBEsol, and then, with r²SCAN, the best at each charge that the defect held. A relaxation stops, often at its first step in the second functional, once it is predicted to gain under 4 meV more in the first or 8 meV in the second, and that gain is counted. One that runs out of steps may have up to 50 meV left. The size correction (after Kumagai and Oba) uses a static permittivity of 6.5 to 8.2 by axis.", "The remaining notes are on the crystal's structure and ground state.", "The gap in r²SCAN is typically 20 to 30% too narrow, by our tests."], "caution": "Some of these results are doubtful; see the notes after them.", "structure": {"cell": {"a": 8, "b": 6.988, "c": 6.536}, "sites": [["Li", "4b", 0.2482, 0.1684, 0], ["Cd", "2a", 0, 0.3419, 0.5], ["Sn", "2a", 0, 0.6698, 0.9977], ["S", "2a", 0, 0.3424, 0.1089], ["S", "2a", 0, 0.6847, 0.63], ["S", "4b", 0.2408, 0.8375, 0.1257]], "relaxed_in": "r²SCAN", "starting_structure": "a measured one from the Crystallography Open Database"}, "values": {"host_band_gap_eV": 3.07, "stable_charges": [3, 1, -1, -3], "transition_levels": [{"charges": "+3/+1", "above_valence_band_eV": 1.11, "below_conduction_band_eV": 1.95}, {"charges": "+1/-1", "above_valence_band_eV": 1.64, "below_conduction_band_eV": 1.43}, {"charges": "-1/-3", "above_valence_band_eV": 2.72, "below_conduction_band_eV": 0.35}]}, "ground_state": {"method": "r²SCAN", "program": "our DFT code", "energy_above_hull_meV_per_atom": 0, "magnetic_order": "none"}, "notes_on_the_results": {"notes": ["VASP then ran HSE06 on eight of the defect's structures and on the perfect cell, with the atoms held. Those are the states that were stable in r²SCAN or might become so, and the hybrid hasn't tested any other charge. The valence-band top is the perfect cell's highest level, moved by r²SCAN's step from its k-point to the true top, and the gap of 3.1 eV is HSE06's by our DFT code. These values leave out spin–orbit coupling, which narrows the ground state's gap by 0.02 eV.", "As the Fermi level rises through the gap, the defect's charge goes from +3 to +1, then −1, then −3. (+3/+1) lies 1.11 eV above the valence-band top and 1.95 eV below the conduction-band bottom. It takes more than one electron at once (negative U), and there the charge +2 lies 0.33 eV higher. (+1/−1) lies 1.64 eV above the valence-band top and 1.43 eV below the conduction-band bottom. It takes more than one electron at once (negative U), and there the charge 0 lies 0.48 eV higher. (−1/−3) lies 2.72 eV above the valence-band top and 0.35 eV below the conduction-band bottom. It takes more than one electron at once (negative U), and there the charge −2 lies 0.39 eV higher.", "Counting from the valence-band top, the study from r²SCAN's energies, in the same gap, has (+3/+1) at 0.99 eV; (+1/−1) at 1.56 eV; (−1/−2) unsettled at 2.47 eV; (−2/−3) at 2.68 eV. That study's energy at a charge of −2 isn't plain r²SCAN's, whose self-interaction tends to spread a carrier. The trapped hole's energy is taken from its orbital, as calculated in the same structure without that carrier.", "At a charge of −3, it has 4 S at 2.42 Å, where Sn had 4 S at 2.40 Å. At a charge of −1, it has 4 S at 2.28 to 2.44 Å, where Sn had 4 S at 2.40 Å, and lies 0.5 Å off the site, and 2 S atoms have moved 1.0 Å off their sites, and two S have formed a bond of 2.10 Å. At a charge of +1, it has 4 S at 2.32 to 2.83 Å and 1 Cd at 2.81 Å, where Sn had 4 S at 2.40 Å, and lies 2.0 Å off the site, and one S atom has moved 2.2 Å off its site, and two S have formed a bond of 2.08 Å. At a charge of +3, it has 4 S at 2.47 to 2.50 Å and 1 Li at 3.01 Å, where Sn had 4 S at 2.40 Å (of which 2 S are now 3.05 to 3.26 Å away), and lies 2.6 Å off the site, and 2 S atoms have moved 1.9 to 2.1 Å towards the defect's site, and two S have formed a bond of 2.02 Å.", "With self-interaction taken out, the study in r²SCAN traps a hole 2.68 eV from the valence-band top, at a charge of −2. Methods can differ by half an eV or more on such a carrier, even on one structure.", "At a charge of +1 and +3 it has moved so far that it is really an interstitial beside a vacancy. This Li has no valence electron left to give once the defect's charge is −3, so at −1, +1 and +3 the further holes are on the host's atoms. Only the nearest neighbours are listed, so longer bonds may be left out.", "HSE06 often makes so wide a gap too narrow, by a few tenths of an eV or, in the widest, by over 2 eV, so levels may lie further from one edge or both than is given, and one just inside the true gap may be missed."]}, "run_times": {"this_property": ["Our DFT code, r²SCAN single point (16 atoms, 36 k-points): 12 s on 4 vCPUs (Intel Xeon 6975P-C).", "Our DFT code, HSE06 single point (16 atoms, 36 k-points): 82 s on 16 vCPUs (AMD EPYC).", "Our DFT code, r²SCAN single point with band energies (16 atoms, 54 k-points, bands at 4 k-points): 20 s on 4 vCPUs (AMD EPYC).", "Our DFT code, r²SCAN DFPT Γ-point phonons, permittivity and Born charges with their ground state (16 atoms, 48 k-points, further k-points of its own for the field's response): 93 s on 16 vCPUs (Intel Xeon).", "pydefect, finite-size charge corrections, 48 runs: 2 to 4 s each on 4 vCPUs, summing to 1.9 min.", "Its runs, timed or not, include those on the perfect crystal, and the semilocal search for the defect's structures."]}}